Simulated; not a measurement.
{"material": "amorphous SiO₂/largely crystalline HfO₂ with an oxide layer of 75% Lu and 25% Dy", "family": "dipole layers between amorphous silica and largely crystalline hafnia", "design": {"dopant": "Dy", "codopant": "Lu", "share": 75}, "added_cations_1e14_per_cm2": {"Dy": 1.81, "Lu": 5.44}, "method": "Learned potentials made this structure. NEP89 quenched the two films, and PET-MAD relaxed them, and then, with every mass set to 25 u, melted the middle of the stack at 5000 K, held it at 3200 K for 4.5 ps, cooled it to 1400 K in 9 ps and then to 100 K, and relaxed it. r²SCAN in our DFT code at 500 eV (PAW, Γ point, dipole correction) then relaxed it for up to 12 steps, towards 0.12 eV/Å. Atoms tagged 0 stayed where the potentials put them, and those tagged 2 moved as one body. The undoped stacks' and crystalline oxides' values were calculated beforehand in our DFT code, with the same PAW files. A threshold shift is the vacuum step of a blank, which is the same stack with a layer of HfO₂, less this stack's. The learned potential is poor for open 4f shells, so it melted Y in place of Dy, and only the DFT relaxation tells the two apart. There Dy is trivalent, with its 4f electrons held in the core, so their levels are left out of the gap.", "check_against_measurements": "This method missed its check: for six elements, differences between mean shifts were 0.32 V off, where 0.25 was allowed and predicting no change gives 0.44. That supports a large change's direction, and not its size. The other quantities are unchecked. Measured with Dy alone, in other stacks: about −0.25 V from a 1 nm cap, of which an unknown share reached the interface (Van Elshocht et al., Journal of Vacuum Science and Technology B 27, 209, 2009). No measured shift was compared for Lu.", "limits": "There is no silicon channel, gate metal or fixed charge, and the layer was put at the interface by hand. The potentials have no explicit long-range electrostatics. PET-MAD's energies favour large dipoles more than r²SCAN's do, so it probably exaggerates differences between layers. The slab's free faces can set its gap. The melt's height is fixed by an assumed volume for each oxide, which the added thickness mostly repeats.", "note": "This is one small glass. Its step scatters from glass to glass by 0.6 to 1.2 V, depending on the layer, so only the mean of many is a prediction. A state's shares are as our DFT code divides it among the atoms, and another division would give other shares.", "caution": "Some of these results are doubtful; see the notes after them.", "zero_of_the_shifts": "The blank only adds HfO₂ to HfO₂, which should shift nothing, yet its vacuum step lies 0.26 ± 0.05 V from that of the stack with no layer, for an unknown cause. So the zero of these shifts is unsure by about that much, and those from the blank were mostly more negative than the measured ones.", "threshold_shift_of_all_cells_V": {"mean": -0.384, "standard_error": 0.072, "cells": 127, "mean_from_the_stack_with_no_layer": -0.117}, "r2SCAN": {"vacuum_step_hafnia_less_silica_eV": -2.599, "slab_gap_eV": 3.449, "highest_filled_state_shares": {"O": 0.91, "Si": 0.04, "Hf": 0.0, "Lu": 0.05, "Dy": 0.0}, "lowest_empty_state_shares": {"O": 0.39, "Si": 0.0, "Hf": 0.61, "Lu": 0.0, "Dy": 0.0}, "threshold_shift_V": 1.079, "largest_force_left_eV_per_angstrom": 0.108, "dopants": {"Dy": {"effective_coordination_number": 5.28, "oxygen_bond_angstrom": 2.279, "share_of_its_oxygens_on_Si": 0.45, "share_of_its_oxygens_on_Hf": 0.64}, "Lu": {"effective_coordination_number": 5.19, "oxygen_bond_angstrom": 2.181, "share_of_its_oxygens_on_Si": 0.39, "share_of_its_oxygens_on_Hf": 0.64}}, "Si_O_Si_bridges": 40, "oxygens_on_one_Si": 16, "O_O_bonds": 0}, "structure_from_the_learned_potentials": {"cell_angstrom": [10.5, 10.5, 29.0], "elements": "O Si O Si O O O Si O O Si Si O O Si Si O Si O Si O O O O O O Si O O Si Si O Si O O O O O O O O O Si O Si Si Si Si O O O O O O O O Si Si O O O O Si Si O O Si O O O O Si O O Hf O Hf O O O O O O O Hf Hf O Hf O O O O O O O O O O O Hf O Hf O O O Hf Hf O Hf O Hf O O O O Hf O O O O O Hf Hf Hf O Hf O Hf O O O O O Hf Hf O Hf Hf Hf O Hf O Hf O O O Lu O O Lu O O O O Dy Lu O Dy Lu Lu O Lu O O", "tags": "10011010111001110001011000111001110010000001100101111000100010110011111012112111111111122212211122222221211122212221212122211111222121122221112211111111111111111111", "positions_angstrom": [[1.566, 7.462, 13.745], [8.084, 5.656, 6.583], [2.458, 1.23, 7.78], [6.706, 0.99, 16.504], [4.234, 6.249, 9.939], [4.621, 7.228, 5.488], [2.545, 2.974, 9.836], [8.967, 0.831, 7.168], [3.71, 7.458, 12.245], [8.192, 6.244, 10.752], [0.605, 4.388, 12.528], [7.81, 8.662, 6.785], [7.625, 8.585, 8.418], [7.92, 3.994, 12.42], [2.164, 6.871, 12.35], [6.604, 9.21, 9.556], [8.011, 5.58, 8.212], [2.859, 3.557, 5.75], [8.404, 7.239, 6.256], [8.382, 5.577, 12.254], [5.014, 1.647, 7.226], [8.459, 9.276, 12.914], [10.043, 5.523, 12.189], [6.356, 9.006, 6.153], [0.539, 3.223, 7.948], [4.599, 8.04, 7.952], [1.924, 2.08, 11.04], [9.269, 4.074, 9.838], [5.752, 6.151, 12.309], [5.016, 5.669, 5.902], [3.93, 6.607, 8.378], [5.794, 8.199, 10.535], [1.221, 7.381, 9.265], [1.461, 2.576, 16.272], [9.648, 1.973, 6.219], [4.716, 5.544, 7.48], [9.897, 9.763, 10.861], [10.43, 6.488, 8.936], [6.643, 5.344, 5.818], [5.637, 10.237, 8.742], [2.336, 6.854, 8.136], [2.965, 3.714, 7.362], [6.07, 1.26, 8.373], [3.0, 1.614, 12.14], [4.938, 6.997, 11.195], [10.417, 3.417, 6.429], [4.815, 8.59, 6.422], [8.596, 10.241, 11.688], [9.85, 0.458, 8.462], [7.412, 10.18, 10.567], [7.971, 6.306, 13.658], [6.616, 2.163, 17.703], [1.584, 7.185, 10.861], [3.967, 4.629, 5.156], [7.546, 1.38, 7.726], [0.984, 8.976, 9.028], [4.984, 9.627, 14.966], [3.644, 0.997, 6.638], [3.87, 9.921, 6.207], [9.304, 4.615, 6.199], [0.758, 3.03, 11.667], [1.226, 3.705, 5.447], [9.065, 5.616, 9.454], [3.33, 1.316, 13.725], [8.76, 9.914, 6.38], [3.258, 1.998, 5.391], [0.253, 10.272, 9.616], [6.228, 8.691, 14.492], [6.164, 2.246, 9.636], [8.758, 7.902, 16.197], [1.274, 0.831, 10.272], [2.073, 2.758, 8.314], [10.487, 7.821, 18.314], [3.228, 9.187, 22.023], [8.564, 3.607, 18.082], [8.442, 7.397, 20.026], [1.476, 8.073, 22.308], [9.737, 0.716, 15.005], [7.779, 10.412, 16.96], [7.015, 1.479, 15.032], [4.079, 8.4, 15.553], [4.74, 5.468, 19.159], [3.224, 10.465, 18.251], [3.64, 5.945, 14.759], [3.188, 1.547, 19.617], [2.26, 7.345, 15.631], [4.91, 7.864, 20.155], [10.227, 0.16, 23.411], [8.475, 4.257, 23.837], [4.974, 4.257, 23.844], [5.329, 10.468, 16.399], [8.478, 1.451, 23.786], [1.478, 9.511, 23.835], [8.538, 3.841, 16.094], [5.038, 2.395, 20.199], [1.55, 7.873, 20.233], [10.226, 9.187, 22.022], [8.475, 9.509, 23.837], [4.976, 6.7, 23.787], [3.228, 5.407, 23.413], [10.223, 1.41, 21.826], [3.228, 0.156, 23.414], [1.473, 6.701, 23.78], [8.381, 2.682, 20.077], [1.472, 1.453, 23.783], [1.532, 9.193, 18.517], [10.407, 6.493, 19.716], [9.824, 5.065, 18.442], [6.726, 0.158, 23.413], [3.229, 3.937, 22.022], [8.474, 2.822, 22.311], [2.046, 0.612, 14.393], [6.722, 3.938, 22.024], [3.228, 1.41, 21.831], [4.977, 9.508, 23.84], [10.253, 1.138, 19.674], [6.721, 6.661, 21.831], [1.459, 0.094, 20.009], [6.724, 9.189, 22.021], [1.482, 2.606, 20.1], [10.226, 6.659, 21.827], [8.475, 8.073, 22.311], [6.725, 5.406, 23.415], [3.202, 6.564, 19.761], [10.16, 2.43, 18.152], [5.398, 6.692, 14.248], [6.139, 5.671, 15.772], [4.802, 9.077, 18.122], [1.479, 4.259, 23.837], [3.227, 6.66, 21.829], [4.98, 1.451, 23.789], [3.395, 3.01, 18.189], [8.477, 6.698, 23.781], [0.904, 0.677, 15.99], [6.54, 6.604, 19.609], [10.227, 3.935, 22.022], [4.976, 8.07, 22.312], [1.478, 2.821, 22.31], [10.227, 5.407, 23.41], [7.086, 4.96, 18.515], [6.804, 1.28, 19.802], [0.276, 3.829, 14.018], [4.975, 2.82, 22.314], [6.725, 1.412, 21.829], [8.477, 0.053, 19.736], [2.05, 5.197, 12.579], [8.234, 5.952, 15.682], [3.749, 2.689, 14.445], [4.498, 0.144, 13.841], [8.334, 9.494, 14.913], [5.573, 10.35, 19.343], [1.646, 5.365, 19.614], [1.524, 9.112, 16.36], [1.714, 5.567, 16.485], [8.773, 2.537, 14.135], [2.255, 4.095, 14.914], [6.513, 7.916, 18.1], [5.206, 4.119, 17.569], [7.904, 2.758, 10.644], [8.625, 8.89, 18.175], [0.015, 10.44, 17.916], [1.335, 3.852, 18.052], [3.159, 7.768, 18.093], [8.636, 1.338, 12.106]]}, "structure_after_r2SCAN": {"cell_angstrom": [10.5, 10.5, 29.0], "elements": "O Si O Si O O O Si O O Si Si O O Si Si O Si O Si O O O O O O Si O O Si Si O Si O O O O O O O O O Si O Si Si Si Si O O O O O O O O Si Si O O O O Si Si O O Si O O O O Si O O Hf O Hf O O O O O O O Hf Hf O Hf O O O O O O O O O O O Hf O Hf O O O Hf Hf O Hf O Hf O O O O Hf O O O O O Hf Hf Hf O Hf O Hf O O O O O Hf Hf O Hf Hf Hf O Hf O Hf O O O Lu O O Lu O O O O Dy Lu O Dy Lu Lu O Lu O O", "tags": "10011010111001110001011000111001110010000001100101111000100010110011111012112111111111122212211122222221211122212221212122211111222121122221112211111111111111111111", "positions_angstrom": [[1.677, 7.457, 13.702], [8.084, 5.656, 6.583], [2.458, 1.23, 7.78], [6.873, 1.002, 16.288], [4.253, 6.237, 9.926], [4.621, 7.228, 5.488], [2.558, 3.038, 9.815], [8.967, 0.831, 7.168], [3.796, 7.486, 12.198], [8.222, 6.258, 10.723], [0.681, 4.438, 12.482], [7.81, 8.662, 6.785], [7.625, 8.585, 8.418], [8.017, 3.982, 12.359], [2.256, 6.899, 12.29], [6.62, 9.227, 9.536], [8.011, 5.58, 8.212], [2.859, 3.557, 5.75], [8.404, 7.239, 6.256], [8.437, 5.567, 12.192], [5.014, 1.647, 7.226], [8.461, 9.191, 12.762], [10.1, 5.56, 12.16], [6.356, 9.006, 6.153], [0.539, 3.223, 7.948], [4.599, 8.04, 7.952], [1.97, 2.106, 10.992], [9.304, 4.085, 9.821], [5.811, 6.097, 12.211], [5.016, 5.669, 5.902], [3.93, 6.607, 8.378], [5.849, 8.203, 10.524], [1.224, 7.387, 9.248], [1.675, 2.555, 16.057], [9.648, 1.973, 6.219], [4.716, 5.544, 7.48], [9.964, 9.767, 10.846], [10.43, 6.488, 8.936], [6.643, 5.344, 5.818], [5.637, 10.237, 8.742], [2.336, 6.854, 8.136], [2.965, 3.714, 7.362], [6.07, 1.26, 8.373], [3.123, 1.627, 11.997], [4.993, 6.992, 11.143], [10.417, 3.417, 6.429], [4.815, 8.59, 6.422], [8.636, 10.232, 11.607], [9.85, 0.458, 8.462], [7.455, 10.234, 10.492], [7.974, 6.291, 13.592], [6.79, 2.176, 17.486], [1.627, 7.212, 10.834], [3.967, 4.629, 5.156], [7.546, 1.38, 7.726], [0.984, 8.976, 9.028], [5.159, 9.643, 14.773], [3.644, 0.997, 6.638], [3.87, 9.921, 6.207], [9.304, 4.615, 6.199], [0.82, 3.035, 11.687], [1.226, 3.705, 5.447], [9.08, 5.622, 9.43], [3.527, 1.307, 13.548], [8.76, 9.914, 6.38], [3.258, 1.998, 5.391], [0.286, 10.29, 9.589], [6.404, 8.688, 14.369], [6.144, 2.254, 9.627], [8.953, 7.897, 16.01], [1.285, 0.882, 10.221], [2.073, 2.758, 8.314], [10.689, 7.796, 18.058], [3.412, 9.182, 21.757], [8.735, 3.578, 17.874], [8.628, 7.401, 19.775], [1.659, 8.067, 22.042], [9.935, 0.698, 14.792], [7.933, 10.421, 16.771], [7.196, 1.472, 14.819], [4.258, 8.448, 15.433], [4.93, 5.482, 18.887], [3.406, 10.448, 18.015], [3.84, 5.954, 14.662], [3.395, 1.554, 19.351], [2.465, 7.325, 15.546], [5.07, 7.865, 19.892], [10.41, 0.154, 23.145], [8.659, 4.252, 23.571], [5.158, 4.251, 23.579], [5.488, 10.516, 16.188], [8.661, 1.446, 23.52], [1.662, 9.506, 23.569], [8.653, 3.8, 15.905], [5.228, 2.398, 19.956], [1.744, 7.873, 19.98], [10.409, 9.182, 21.756], [8.658, 9.504, 23.571], [5.159, 6.694, 23.522], [3.411, 5.402, 23.147], [10.407, 1.404, 21.561], [3.412, 0.151, 23.148], [1.657, 6.696, 23.514], [8.561, 2.673, 19.838], [1.656, 1.447, 23.518], [1.707, 9.2, 18.288], [10.593, 6.478, 19.45], [9.994, 5.055, 18.189], [6.91, 0.152, 23.148], [3.412, 3.932, 21.756], [8.658, 2.816, 22.045], [2.269, 0.576, 14.228], [6.906, 3.933, 21.758], [3.411, 1.405, 21.565], [5.16, 9.503, 23.575], [10.429, 1.131, 19.43], [6.904, 6.656, 21.566], [1.638, 0.102, 19.771], [6.907, 9.183, 21.755], [1.67, 2.606, 19.85], [10.409, 6.654, 21.561], [8.658, 8.067, 22.045], [6.908, 5.401, 23.149], [3.379, 6.548, 19.498], [10.335, 2.412, 17.901], [5.613, 6.69, 14.13], [6.29, 5.647, 15.684], [4.967, 9.064, 17.843], [1.662, 4.254, 23.571], [3.411, 6.655, 21.564], [5.163, 1.446, 23.524], [3.596, 3.012, 17.955], [8.661, 6.693, 23.515], [1.095, 0.671, 15.782], [6.713, 6.615, 19.348], [10.411, 3.93, 21.756], [5.16, 8.065, 22.046], [1.661, 2.816, 22.044], [10.411, 5.402, 23.144], [7.29, 4.977, 18.286], [6.978, 1.252, 19.54], [0.399, 3.921, 13.99], [5.159, 2.815, 22.048], [6.908, 1.407, 21.564], [8.656, 0.049, 19.526], [2.145, 5.218, 12.492], [8.401, 5.927, 15.6], [3.954, 2.678, 14.268], [4.7, 0.136, 13.617], [8.529, 9.493, 14.739], [5.74, 10.346, 19.08], [1.824, 5.358, 19.389], [1.708, 9.13, 16.164], [1.924, 5.518, 16.356], [8.953, 2.533, 13.976], [2.471, 4.113, 14.726], [6.696, 7.92, 17.847], [5.415, 4.14, 17.293], [7.936, 2.717, 10.567], [8.816, 8.887, 17.964], [0.158, 10.414, 17.704], [1.521, 3.823, 17.83], [3.319, 7.739, 17.822], [8.703, 1.315, 12.046]]}, "notes_on_the_results": {"known_limit": "Where our DFT code holds a lanthanide's 4f shell in the core, it uses pslibrary's PAW files with an added f projector. That projector was set by agreement with VASP, so a repeat in VASP isn't wholly independent. "}, "run_times": ["melt and quench of 2 cells with the learned potential PET-MAD, 64 runs (164 atoms): 2,667 to 5,602 s each on 4 vCPUs (AMD EPYC, Intel Xeon).", "r²SCAN relaxation in our DFT code, 127 runs (164 atoms): 112 to 2,844 s each on 16 vCPUs (AMD EPYC, Intel Xeon).", "HSE06 single point in our DFT code, 4 runs (164 atoms): 563 to 2,771 s each on 16 vCPUs (AMD EPYC, Intel Xeon)."]}